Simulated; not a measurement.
{"formula": "Ti2AuGa", "space_group": "P4/mmm", "property": "electric field gradients and quadrupole couplings", "method": {"name": "r²SCAN", "program": "dft", "known_error": "These runs use the DFT code's usual PAW data, as the ground state did."}, "notes": ["The gradients are for atoms at rest. Vzz is the tensor's principal value of largest size. A coupling is the size of eQVzz/h, for the isotope's tabulated quadrupole moment Q (Stone, IAEA, INDC(NDS)-0833, 2021).", "Spin–orbit coupling is left out, which can move the gradients at and beside Au. In our tests it moved some heavy elements' by next to nothing, and Bi's in Bi₂Se₃ by over half.", "The gradients are those of the magnetic state, whose order, uneven filling of the orbitals or slight distortion can give a site a gradient or an asymmetry that the structure's symmetry forbids. Where it makes a site's atoms differ, the largest is given. An NQR line leaves out the hyperfine field of that order, which would split it.", "The remaining notes are on the crystal's structure and ground state.", "r²SCAN can give a metal moments that are too large, or that the real one lacks, and can choose the wrong order."], "caution": "Some of these results are doubtful; see the notes after them.", "values": {"sites": {"Ti": {"Vzz_1e21_V_per_m2": 1.51, "asymmetry": 0.0, "isotope": "49Ti", "quadrupole_coupling_size_MHz": 9.02, "highest_NQR_line_MHz": 1.93}, "Au": {"Vzz_1e21_V_per_m2": -17.6, "asymmetry": 0.0, "Vzz_axis": "along c", "isotope": "197Au", "quadrupole_coupling_size_MHz": 232, "highest_NQR_line_MHz": 116}, "Ga": {"Vzz_1e21_V_per_m2": -8.78, "asymmetry": 0.0, "isotope": "69Ga", "quadrupole_coupling_size_MHz": 36.3, "highest_NQR_line_MHz": 18.1}}}, "structure": {"cell": {"a": 2.887, "c": 7.811}, "sites": [["Ti", "2g", 0, 0, 0.2566], ["Au", "1c", 0.5, 0.5, 0], ["Ga", "1d", 0.5, 0.5, 0.5]], "relaxed_in": "r²SCAN", "starting_structure": "a calculated one from the Alexandria database"}, "ground_state": {"method": "r²SCAN", "program": "dft", "energy_above_hull_meV_per_atom": 20, "magnetic_order": "antiferromagnetic", "kind_of_order_is_decided_in_this_method": false}, "notes_on_the_results": {"notes": ["By Löwdin's projections in the DFT code, Au's d orbitals hold 9.57 electrons, and dxy + dx²−y² − (dxz + dyz)/2 − dz² is +0.03, with z along the axis of Vzz. These counts move charge from anions to cations, so they compare only between sites with like neighbours, and to about 0.03 electron. A positive imbalance makes Vzz more positive, but uneven p orbitals, which aren't counted, often outweigh it.", "The gradient at Au is less sure than the known error says. Those of linear gold(I) were 11 to 38% too small, and those of square-planar gold(III) up to 1.9 mm/s off, most of all where the measured one is near zero.", "At Ti and Ga, a coarser mesh of k-points may change the gradient by up to a quarter, or by 0.04 × 10²¹ V/m² where it is small.", "The remaining notes are on the crystal's structure and ground state.", "The magnetic order is undecided, since the lowest states are too close to rank with confidence."]}, "run_times": {"this_property": ["r²SCAN single point with electric field gradients (8 atoms, 3,136 k-points, spin-polarised): 72 s on 16 vCPUs (Intel Xeon).", "r²SCAN single point with electric field gradients on a coarser k-mesh as a check (8 atoms, 1,452 k-points, spin-polarised): 2.5 min on 4 vCPUs (Intel Xeon).", "r²SCAN single point (8 atoms, 1,536 k-points, spin-polarised): 32 s on 16 vCPUs (AMD EPYC).", "Together these used 38 vCPU-minutes."]}}